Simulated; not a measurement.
{"formula": "Ba6Bi2SbP", "space_group": "P2_1/c", "property": "band gap under pressure", "method": {"name": "r²SCAN+rVV10, from cells of slightly less and more volume with the shape and atoms relaxed, at 0 K", "program": "dft", "known_error": "In our tests of r²SCAN on nine mostly stiff crystals without moments, the gap's dE/d ln V was on average 1.0 eV from the measured one and its dE/dP 7 meV per GPa, though a soft crystal's error per GPa can be many times that."}, "notes": ["The slopes leave out spin–orbit coupling, which can change them.", "The remaining notes are on the crystal's structure and ground state.", "Without spin–orbit coupling, the gap in r²SCAN+rVV10 of a compound of Pb, Bi or Po can be far wider than the real one, as it is in PbTe and Bi₂Te₃.", "With spin–orbit coupling a gap in r²SCAN+rVV10 is usually too narrow, so it needn't be nearer the real one than the gap without."], "caution": "Some of these results are doubtful; see the notes after them.", "structure": {"cell": {"a": 8.42, "b": 9.091, "c": 14.648, "beta": 125.04}, "sites": [["Ba", "4e", 0.1304, 0.181, 0.4357], ["Ba", "4e", 0.2569, 0.6978, 0.4319], ["Ba", "4e", 0.3959, 0.0655, 0.2595], ["Bi", "4e", 0.2219, 0.0799, 0.7494], ["Sb", "2a", 0, 0, 0], ["P", "2d", 0.5, 0, 0.5]], "relaxed_in": "r²SCAN+rVV10", "starting_structure": "a calculated one from the Alexandria database"}, "values": {"gap_slope_with_pressure_meV_per_GPa": 19.8, "gap_slope_with_log_volume_eV": -0.49, "least_direct_gap_slope_with_log_volume_eV": -0.43, "hydrostatic_bulk_modulus_GPa": 24.9}, "ground_state": {"method": "r²SCAN+rVV10", "program": "dft", "energy_above_hull_meV_per_atom": 45, "band_gap_eV": 0.94, "band_gap_with_spin_orbit_eV": 0.77, "magnetic_order": "none"}, "notes_on_the_results": {"notes": ["With 2% less and more volume (steps of 0.02 in ln V), and the shape and atoms relaxed, the pressure changes by +0.52 and −0.48 GPa, which is a bulk modulus of 24.9 GPa. Each 1% of volume changes a by 0.37%, b by 0.14% and c by 0.47%, and the angles too.", "The r²SCAN+rVV10 gap changes by +8 meV when squeezed and by −12 meV when stretched, so dE/d ln V is −0.49 eV and dE/dP is 19.8 meV per GPa.", "The least direct gap changes by +5 meV when squeezed and by −12 meV when stretched, so its dE/d ln V is −0.43 eV and its dE/dP is 17.1 meV per GPa. The two sides differ, so that slope is rough.", "A slope of under 1 eV in the volume is within the method's error, so even its sign is unsure."]}, "run_times": {"this_property": ["r²SCAN+rVV10 relaxation in a fixed cell, 9 runs (20 atoms, 54 k-points): from 20 s (1 step) to 53 s (5 steps) on 16 vCPUs (AMD EPYC), summing to 5.4 min.", "r²SCAN+rVV10 single point with band energies, 3 runs (20 atoms): from 19 s (24 k-points, bands at 21 k-points) to 25 s (24 k-points, bands at 34 k-points) on 16 vCPUs (AMD EPYC), summing to 65 s.", "Together these used 1.7 vCPU-hours."]}}